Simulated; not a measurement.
{"material": "Zr₂Ni on Ge(001)", "family": "metallic compounds on silicon and germanium", "design": {"semiconductor": "Ge", "face": "(001)", "contact": "Zr2Ni"}, "name": "Zr₂Ni on Ge(001)", "semiconductor": "Ge", "semiconductor_face": "(001)", "contact": "Zr2Ni", "contact_structure": "relaxed from COD 1539772", "contact_space_group": "I4/mcm", "spin": "none, so any magnetic order is left out", "terminating_element": null, "segregated_element": null, "method": "Periodic cells of alternating semiconductor and contact, each with two interfaces and its own orientation of the contact, which takes the strain. The learned potential PET-MAD chose each cell's endings and arrangement. Our DFT code then relaxed all but the semiconductor's middle in r²SCAN (PAW, 480 eV). A barrier joins r²SCAN's Fermi level to the bulk's HSE06 band edges through the electrostatic potential in that middle, with spin–orbit coupling in the valence edge. It and the interface energy are means of the cell's two interfaces. The interface energy is against the bulk semiconductor and the strained contact, whose strain energy is the learned potential's, at the chemical potentials given, which are in the middle of any range that is left free, and against the pure element for any added atoms. That with no reservoir has each cell at the potentials that favour it least, of those that the two crystals allow. A relaxation has settled once its forces are under 0.12 eV/Å and the next step promises under 0.03 eV, or once they are under 0.35 eV/Å and two steps have gained under 0.03 eV.", "check_against_measurements": {"summary": "This method failed its comparison with measurements on such contacts. Against published barriers of 12 compound contacts on Si and Ge, half of them sputtered nitrides and most with one reading, it was 0.30 eV off (root mean square). The difference between two contacts was 0.36 eV off, which is worse than the 0.26 eV of predicting none, and had the right sign in only 7 of 18 pairs that differ by 0.2 eV or more. Three of the nitrides, including the worst miss, had an amorphous layer at the interface, which the calculation lacks, but it fails without them too. SiGe and interface energies are unchecked. So these values are this method's, and aren't known to be a real contact's.", "properties": {}}, "known_limit": "In the comparison with measurements, six of the seven contacts on Ge whose electron barriers were calculated under 0.35 eV measure 0.49 to 0.60 eV. So a low calculated electron barrier on Ge, or a high one for holes, is probably not a real contact's.", "notes": ["every interface is clean and at 0 K; the search lets the outer 3 to 4 Å of each crystal mix, which for a reactive metal can take up most or all of the contact, as that may be only 11 Å thick", "the search is short and can miss the lowest arrangement, and the barriers have no image lowering or band bending", "the k-mesh is shifted to leave out the zone's centre, so states at a band's very edge aren't sampled; a negative barrier means that the Fermi level lies in the band, and its size is rough", "VASP supplied the band edges' small steps from the k-mesh to the true extrema, and the spin–orbit shift"], "caution": "Some of these results are doubtful; see the notes after them.", "electron_barrier_eV": 0.44, "hole_barrier_eV": 0.21, "hse06_band_gap_eV": 0.65, "interface_energy_J_per_m2": -0.35, "interface_energy_with_no_reservoir_J_per_m2": -0.21, "values_are": "means over the cells", "cells_without_a_result": 0, "barrier_standard_error_eV": 0.1, "barrier_standard_error_is": "from the 0.14 eV by which such a contact's cells usually scatter", "chemical_potentials_against_the_elements_eV": {"Ge": 0.0, "Zr": -0.23, "Ni": -0.47}, "cells": [{"contact_face": "(101)", "contact_strains_percent": [-3.6, -7.0], "area_angstrom2": 96.6, "formula": "Ge90Ni28Zr60", "electron_barrier_eV": 0.38, "hole_barrier_eV": 0.27, "interface_energy_J_per_m2": -0.83, "rough_electron_barriers_at_the_semiconductors_upper_and_lower_faces_from_the_field_in_its_middle_eV": [0.43, 0.33], "depth_of_the_deepest_atom_whose_bonding_differs_from_the_bulks_angstrom": 4.4, "k_mesh": [4, 2, 1], "largest_force_eV_per_angstrom": 0.058, "relaxation_settled": true, "thickest_mixed_layer_angstrom": 4.1, "contact_atoms": 88, "contact_atoms_over_3.6_angstrom_from_the_semiconductors": 43, "structure_from_the_learned_potential": {"lattice_angstrom": [[8.027, 0.0, 0.0], [0.0, 12.04, 0.0], [3.681, -5.33, 37.097]], "species": ["Zr", "Ni", "Zr", "Zr", "Zr", "Ni", "Ni", "Zr", "Ni", "Zr", "Zr", "Zr", "Zr", "Ni", "Ni", "Ni", "Zr", "Zr", "Zr", "Ge", "Zr", "Zr", "Zr", "Ge", "Ni", "Ge", "Ge", "Ge", "Ge", "Ge", "Zr", "Zr", "Ge", "Zr", "Ge", "Ge", "Ge", "Ge", "Ge", "Ge", "Ge", "Ge", "Ge", "Ge", "Ge", "Ge", "Ge", "Ge", "Ge", "Ge", "Ge", "Ge", "Ge", "Ge", "Ge", "Ge", "Ge", "Ge", "Ge", "Ge", "Ge", "Ge", "Ge", "Ge", "Ge", "Ge", "Ge", "Ge", "Ge", "Ge", "Ge", "Ge", "Ge", "Ge", "Ge", "Ge", "Ge", "Ge", "Ge", "Ge", "Ge", "Ge", "Ge", "Ge", "Ge", "Ge", "Ge", "Ge", "Ge", "Ge", "Ge", "Ge", "Ge", "Ge", "Ge", "Ge", "Ge", "Ge", "Ge", "Ge", "Ge", "Ge", "Ge", "Ge", "Ge", "Ge", "Zr", "Zr", "Ge", "Ge", "Zr", "Ge", "Zr", "Ge", "Ge", "Zr", "Zr", "Ge", "Ge", "Zr", "Zr", "Ni", "Ni", "Ge", "Zr", "Ni", "Ge", "Zr", "Zr", "Ni", "Ge", "Zr", "Zr", "Zr", "Zr", "Ni", "Ni", "Ni", "Zr", "Zr", "Ni", "Zr", "Zr", "Zr", "Zr", "Zr", "Ni", "Ni", "Ni", "Ni", "Zr", "Zr", "Zr", "Zr", "Zr", "Zr", "Zr", "Zr", "Ni", "Ni", "Ni", "Ni", "Zr", "Zr", "Zr", "Zr", "Zr", "Zr", "Zr", "Zr", "Ni", "Ni", "Ni", "Ni", "Zr", "Zr", "Zr", "Zr"], "cartesian_positions_angstrom": [[2.486, 10.816, -14.626], [-0.14, 11.874, -14.505], [2.383, 4.652, -14.419], [6.356, 1.843, -14.237], [6.455, 7.865, -14.259], [4.028, 8.633, -14.287], [-0.065, 5.671, -14.042], [5.456, 10.929, -14.011], [3.9, 2.598, -13.957], [1.636, 7.804, -13.894], [5.455, 4.925, -13.644], [1.484, 1.615, -13.644], [0.176, 10.125, -12.729], [3.389, 9.92, -12.261], [1.726, 5.76, -12.268], [5.507, 2.792, -12.012], [3.993, 7.141, -11.775], [-0.088, 3.715, -11.848], [3.856, 0.554, -11.898], [5.739, 9.479, -11.684], [7.021, 0.422, -11.388], [7.536, 6.988, -11.442], [3.142, 3.724, -11.272], [1.759, 8.7, -11.091], [1.691, 11.264, -10.931], [5.61, 5.001, -10.829], [1.427, 1.586, -10.788], [1.499, 5.651, -9.935], [5.312, 2.039, -9.816], [5.776, 7.959, -9.595], [3.75, 9.762, -9.412], [7.807, 9.764, -9.362], [5.905, 11.819, -8.782], [3.968, 6.095, -8.646], [1.876, 11.864, -8.684], [2.035, 3.506, -8.646], [1.77, 7.855, -8.622], [5.957, 3.995, -8.465], [3.95, -0.039, -7.232], [7.909, -0.023, -7.165], [0.04, 3.994, -7.198], [3.913, 3.974, -6.961], [7.593, 8.106, -7.008], [5.006, 8.099, -7.042], [4.014, 1.921, -5.683], [4.01, 6.109, -5.668], [4.037, 10.018, -5.738], [-0.023, 2.014, -5.722], [0.002, 6.02, -5.724], [0.004, 10.077, -5.636], [6.02, 10.033, -4.257], [6.02, 2.007, -4.257], [6.02, 6.02, -4.257], [2.007, 10.033, -4.257], [2.007, 2.007, -4.257], [2.007, 6.02, -4.257], [6.02, 12.04, -2.838], [6.02, 4.013, -2.838], [6.02, 8.027, -2.838], [2.007, 12.04, -2.838], [2.007, 4.013, -2.838], [2.007, 8.027, -2.838], [0.0, 8.027, -1.419], [0.0, 0.0, -1.419], [0.0, 4.013, -1.419], [4.013, 8.027, -1.419], [4.013, 0.0, -1.419], [4.013, 4.013, -1.419], [0.0, 10.033, 0.0], [0.0, 2.007, 0.0], [0.0, 6.02, 0.0], [4.013, 10.033, 0.0], [4.013, 2.007, 0.0], [4.013, 6.02, 0.0], [2.007, 6.02, 1.419], [2.007, 10.033, 1.419], [2.007, 2.007, 1.419], [6.02, 6.02, 1.419], [6.02, 10.033, 1.419], [6.02, 2.007, 1.419], [2.007, 8.027, 2.838], [2.007, 12.04, 2.838], [2.007, 4.013, 2.838], [6.02, 8.027, 2.838], [6.02, 12.04, 2.838], [6.02, 4.013, 2.838], [4.013, 4.013, 4.257], [4.013, 8.027, 4.257], [4.013, 0.0, 4.257], [8.027, 4.013, 4.257], [8.027, 8.027, 4.257], [8.027, 0.0, 4.257], [3.937, 6.019, 5.747], [4.201, 10.052, 5.646], [3.987, 2.002, 5.686], [7.878, 5.974, 5.672], [8.007, 10.072, 5.72], [7.961, 2.008, 5.72], [5.968, 5.052, 7.02], [2.179, 10.112, 6.958], [1.841, 5.922, 7.098], [5.956, 2.394, 7.155], [1.977, 1.901, 7.144], [6.012, 10.665, 7.217], [2.67, 3.929, 8.382], [2.805, 12.008, 8.636], [4.077, 6.58, 8.75], [0.307, 10.706, 8.788], [2.209, 8.548, 9.043], [5.491, 9.186, 9.333], [5.456, 0.465, 9.33], [6.448, 5.38, 9.436], [1.138, 5.742, 9.778], [6.914, 2.903, 9.737], [-0.045, 8.41, 10.118], [1.466, 2.088, 10.177], [4.31, 3.784, 10.524], [3.679, 8.365, 11.168], [7.706, -0.023, 11.096], [2.212, 10.701, 11.271], [6.094, 7.065, 11.594], [7.441, 4.503, 11.556], [3.54, 6.085, 11.762], [3.874, 0.96, 11.599], [5.445, 10.561, 11.96], [7.9, 9.702, 12.112], [1.793, 4.4, 12.092], [1.265, 7.442, 12.465], [6.464, 2.09, 12.461], [1.473, 1.054, 12.607], [5.274, 4.6, 12.904], [3.833, 8.512, 13.864], [3.322, 2.621, 13.712], [7.796, 11.687, 13.888], [7.777, 5.439, 13.976], [1.424, 9.584, 14.13], [0.573, 3.054, 13.768], [5.363, 0.832, 14.407], [6.938, 8.543, 14.376], [3.066, 11.6, 14.257], [5.399, 6.393, 14.419], [2.977, 5.426, 14.56], [5.425, 10.515, 15.984], [1.378, 7.502, 15.929], [5.772, 3.712, 15.609], [1.13, 1.641, 15.85], [6.829, 0.657, 16.396], [2.998, 9.63, 16.296], [6.944, 6.389, 16.358], [3.179, 3.564, 16.474], [4.258, 1.34, 16.72], [0.545, 10.588, 16.587], [4.527, 7.43, 16.67], [0.615, 4.455, 16.734], [6.989, 8.532, 18.118], [2.95, 5.493, 18.236], [6.973, 2.437, 18.288], [2.903, 11.452, 18.35], [0.475, 0.349, 18.565], [4.515, 9.419, 18.535], [0.472, 6.449, 18.493], [4.549, 3.328, 18.543], [6.067, 11.473, 18.876], [2.026, 8.542, 18.793], [6.078, 5.399, 18.706], [2.049, 2.428, 18.86], [0.501, 10.469, 20.545], [4.535, 7.434, 20.322], [0.523, 4.453, 20.345], [4.501, 1.37, 20.451], [2.072, 0.528, 20.905], [6.023, 9.517, 20.757], [2.027, 6.622, 20.637], [6.078, 3.488, 20.678], [7.668, 1.412, 21.059], [3.57, 10.4, 21.148], [7.634, 7.516, 21.002], [3.627, 4.408, 21.014]]}, "structure_relaxed_in_r2scan": {"lattice_angstrom": [[8.027, 0.0, 0.0], [0.0, 12.04, 0.0], [3.693, -5.281, 37.073]], "species": ["Zr", "Ni", "Zr", "Zr", "Zr", "Ni", "Ni", "Zr", "Ni", "Zr", "Zr", "Zr", "Zr", "Ni", "Ni", "Ni", "Zr", "Zr", "Zr", "Ge", "Zr", "Zr", "Zr", "Ge", "Ni", "Ge", "Ge", "Ge", "Ge", "Ge", "Zr", "Zr", "Ge", "Zr", "Ge", "Ge", "Ge", "Ge", "Ge", "Ge", "Ge", "Ge", "Ge", "Ge", "Ge", "Ge", "Ge", "Ge", "Ge", "Ge", "Ge", "Ge", "Ge", "Ge", "Ge", "Ge", "Ge", "Ge", "Ge", "Ge", "Ge", "Ge", "Ge", "Ge", "Ge", "Ge", "Ge", "Ge", "Ge", "Ge", "Ge", "Ge", "Ge", "Ge", "Ge", "Ge", "Ge", "Ge", "Ge", "Ge", "Ge", "Ge", "Ge", "Ge", "Ge", "Ge", "Ge", "Ge", "Ge", "Ge", "Ge", "Ge", "Ge", "Ge", "Ge", "Ge", "Ge", "Ge", "Ge", "Ge", "Ge", "Ge", "Ge", "Ge", "Ge", "Ge", "Zr", "Zr", "Ge", "Ge", "Zr", "Ge", "Zr", "Ge", "Ge", "Zr", "Zr", "Ge", "Ge", "Zr", "Zr", "Ni", "Ni", "Ge", "Zr", "Ni", "Ge", "Zr", "Zr", "Ni", "Ge", "Zr", "Zr", "Zr", "Zr", "Ni", "Ni", "Ni", "Zr", "Zr", "Ni", "Zr", "Zr", "Zr", "Zr", "Zr", "Ni", "Ni", "Ni", "Ni", "Zr", "Zr", "Zr", "Zr", "Zr", "Zr", "Zr", "Zr", "Ni", "Ni", "Ni", "Ni", "Zr", "Zr", "Zr", "Zr", "Zr", "Zr", "Zr", "Zr", "Ni", "Ni", "Ni", "Ni", "Zr", "Zr", "Zr", "Zr"], "cartesian_positions_angstrom": [[2.436, 10.722, -14.6], [-0.185, 11.83, -14.505], [2.313, 4.569, -14.383], [6.266, 1.78, -14.205], [6.443, 7.868, -14.276], [3.982, 8.581, -14.296], [-0.138, 5.663, -14.07], [5.391, 10.914, -13.978], [3.814, 2.568, -13.973], [1.61, 7.765, -13.866], [5.334, 4.986, -13.618], [1.399, 1.53, -13.62], [0.148, 10.119, -12.717], [3.395, 9.9, -12.234], [1.649, 5.767, -12.285], [5.378, 2.842, -12.051], [3.963, 7.155, -11.728], [-0.174, 3.698, -11.982], [3.827, 0.57, -11.897], [5.738, 9.518, -11.605], [6.909, 0.361, -11.376], [7.488, 6.974, -11.471], [3.064, 3.719, -11.242], [1.726, 8.738, -11.03], [1.681, 11.28, -10.922], [5.539, 5.003, -10.811], [1.336, 1.576, -10.748], [1.536, 5.808, -9.959], [5.272, 2.052, -9.863], [5.813, 7.97, -9.563], [3.772, 9.796, -9.366], [7.806, 9.79, -9.283], [5.969, 11.894, -8.731], [3.939, 6.141, -8.659], [1.873, 11.923, -8.698], [2.012, 3.632, -8.645], [1.846, 7.938, -8.525], [5.969, 3.956, -8.507], [3.965, -0.003, -7.241], [7.94, -0.009, -7.121], [0.034, 3.993, -7.177], [3.939, 3.979, -6.973], [7.576, 8.08, -7.023], [4.988, 8.102, -7.012], [4.016, 1.934, -5.672], [4.003, 6.108, -5.671], [4.037, 10.048, -5.73], [-0.01, 2.019, -5.701], [0.008, 6.026, -5.722], [0.009, 10.053, -5.641], [6.02, 10.033, -4.257], [6.02, 2.007, -4.257], [6.02, 6.02, -4.257], [2.007, 10.033, -4.257], [2.007, 2.007, -4.257], [2.007, 6.02, -4.257], [6.02, 12.04, -2.838], [6.02, 4.013, -2.838], [6.02, 8.027, -2.838], [2.007, 12.04, -2.838], [2.007, 4.013, -2.838], [2.007, 8.027, -2.838], [0.0, 8.027, -1.419], [0.0, 0.0, -1.419], [0.0, 4.013, -1.419], [4.013, 8.027, -1.419], [4.013, 0.0, -1.419], [4.013, 4.013, -1.419], [0.0, 10.033, 0.0], [0.0, 2.007, 0.0], [0.0, 6.02, 0.0], [4.013, 10.033, 0.0], [4.013, 2.007, 0.0], [4.013, 6.02, 0.0], [2.007, 6.02, 1.419], [2.007, 10.033, 1.419], [2.007, 2.007, 1.419], [6.02, 6.02, 1.419], [6.02, 10.033, 1.419], [6.02, 2.007, 1.419], [2.007, 8.027, 2.838], [2.007, 12.04, 2.838], [2.007, 4.013, 2.838], [6.02, 8.027, 2.838], [6.02, 12.04, 2.838], [6.02, 4.013, 2.838], [4.013, 4.013, 4.257], [4.013, 8.027, 4.257], [4.013, 0.0, 4.257], [8.027, 4.013, 4.257], [8.027, 8.027, 4.257], [8.027, 0.0, 4.257], [3.988, 6.01, 5.739], [4.173, 10.041, 5.631], [3.974, 2.003, 5.681], [7.907, 5.979, 5.672], [7.995, 10.06, 5.722], [7.968, 2.009, 5.704], [6.019, 5.044, 7.033], [2.164, 10.151, 6.951], [1.884, 5.904, 7.078], [5.96, 2.384, 7.113], [1.975, 1.915, 7.16], [5.974, 10.638, 7.211], [2.652, 3.947, 8.392], [2.807, 11.999, 8.672], [4.071, 6.609, 8.784], [0.306, 10.738, 8.808], [2.204, 8.588, 8.999], [5.617, 9.228, 9.354], [5.465, 0.457, 9.32], [6.45, 5.398, 9.439], [1.178, 5.773, 9.848], [6.856, 2.894, 9.753], [-0.018, 8.448, 10.182], [1.418, 2.118, 10.189], [4.24, 3.786, 10.554], [3.678, 8.388, 11.139], [7.687, 0.026, 11.094], [2.145, 10.681, 11.32], [6.046, 7.048, 11.581], [7.439, 4.462, 11.535], [3.451, 6.122, 11.696], [3.813, 0.972, 11.587], [5.429, 10.628, 11.992], [7.876, 9.738, 12.16], [1.777, 4.42, 12.131], [1.257, 7.515, 12.536], [6.394, 2.062, 12.48], [1.486, 1.096, 12.603], [5.292, 4.604, 12.909], [3.854, 8.584, 13.836], [3.316, 2.646, 13.752], [7.838, 11.722, 13.873], [7.81, 5.466, 13.966], [1.439, 9.612, 14.175], [0.588, 3.079, 13.797], [5.397, 0.843, 14.44], [6.95, 8.563, 14.438], [3.061, 11.627, 14.27], [5.476, 6.404, 14.448], [3.057, 5.5, 14.528], [5.472, 10.54, 15.938], [1.438, 7.5, 15.949], [5.856, 3.662, 15.59], [1.134, 1.595, 15.844], [6.858, 0.663, 16.409], [3.014, 9.691, 16.302], [6.995, 6.374, 16.371], [3.201, 3.59, 16.446], [4.266, 1.364, 16.754], [0.558, 10.589, 16.622], [4.545, 7.508, 16.663], [0.673, 4.419, 16.68], [7.018, 8.495, 18.092], [2.955, 5.508, 18.214], [6.974, 2.434, 18.262], [2.913, 11.43, 18.371], [0.473, 0.355, 18.587], [4.516, 9.405, 18.539], [0.471, 6.427, 18.501], [4.547, 3.317, 18.544], [6.069, 11.432, 18.87], [2.036, 8.538, 18.839], [6.073, 5.364, 18.662], [2.037, 2.428, 18.874], [0.484, 10.484, 20.545], [4.563, 7.417, 20.291], [0.521, 4.491, 20.349], [4.474, 1.348, 20.435], [2.03, 0.554, 20.87], [6.011, 9.541, 20.761], [1.997, 6.684, 20.649], [6.061, 3.485, 20.644], [7.619, 1.415, 21.082], [3.511, 10.39, 21.235], [7.567, 7.517, 21.032], [3.604, 4.418, 20.986]]}}, {"contact_face": "(001)", "contact_strains_percent": [-1.9, -1.9], "area_angstrom2": 80.5, "formula": "Ge85Ni25Zr42", "electron_barrier_eV": 0.51, "hole_barrier_eV": 0.15, "interface_energy_J_per_m2": 0.14, "depth_of_the_deepest_atom_whose_bonding_differs_from_the_bulks_angstrom": 4.4, "k_mesh": [4, 4, 1], "largest_force_eV_per_angstrom": 0.07, "relaxation_settled": true, "thickest_mixed_layer_angstrom": 2.3, "contact_atoms": 67, "contact_atoms_over_3.6_angstrom_from_the_semiconductors": 40, "structure_from_the_learned_potential": {"lattice_angstrom": [[4.013, 8.027, 0.0], [-8.027, 4.013, 0.0], [-3.032, 1.787, 38.026]], "species": ["Ni", "Ni", "Ni", "Ni", "Zr", "Zr", "Zr", "Zr", "Zr", "Zr", "Zr", "Zr", "Ni", "Ni", "Ni", "Ni", "Ge", "Ge", "Ge", "Ge", "Ge", "Ge", "Ge", "Zr", "Ge", "Ge", "Ni", "Ge", "Ge", "Ge", "Ge", "Ge", "Ge", "Ge", "Ge", "Ge", "Ge", "Ge", "Ge", "Ge", "Ge", "Ge", "Ge", "Ge", "Ge", "Ge", "Ge", "Ge", "Ge", "Ge", "Ge", "Ge", "Ge", "Ge", "Ge", "Ge", "Ge", "Ge", "Ge", "Ge", "Ge", "Ge", "Ge", "Ge", "Ge", "Ge", "Ge", "Ge", "Ge", "Ge", "Ge", "Ge", "Ge", "Ge", "Ge", "Ge", "Ge", "Ge", "Ge", "Ge", "Ge", "Ge", "Ge", "Ge", "Ge", "Ge", "Ge", "Ge", "Ge", "Ge", "Ge", "Ge", "Ge", "Ge", "Ge", "Ge", "Zr", "Ge", "Ge", "Ge", "Ge", "Ge", "Ge", "Ge", "Ni", "Ni", "Ni", "Ni", "Zr", "Zr", "Zr", "Zr", "Zr", "Zr", "Zr", "Zr", "Ni", "Ni", "Ni", "Ni", "Zr", "Zr", "Zr", "Zr", "Zr", "Zr", "Zr", "Zr", "Ni", "Ni", "Ni", "Ni", "Zr", "Zr", "Zr", "Zr", "Zr", "Zr", "Zr", "Zr", "Ni", "Ni", "Ni", "Ni", "Zr", "Zr", "Zr", "Zr", "Zr", "Zr", "Zr", "Zr"], "cartesian_positions_angstrom": [[-1.143, 10.174, -13.613], [0.907, 4.132, -13.661], [-3.149, 6.143, -13.607], [2.885, 8.129, -13.584], [-2.779, 1.781, -12.306], [0.451, 1.78, -12.059], [-4.863, 4.49, -12.315], [-4.858, 7.78, -12.181], [-3.441, 10.511, -12.163], [-1.348, 4.442, -12.269], [-1.494, 7.838, -12.261], [1.252, 6.459, -12.197], [-1.11, 10.245, -10.835], [2.737, 8.15, -10.523], [-3.115, 6.071, -10.955], [0.899, 4.173, -10.338], [0.29, 8.445, -10.112], [-1.048, 2.576, -9.854], [-5.742, 6.186, -9.968], [-6.841, 3.796, -9.748], [-0.761, 6.055, -10.105], [-3.268, 3.664, -10.278], [2.953, 5.685, -10.094], [-2.564, 8.353, -9.363], [1.911, 7.376, -8.32], [-3.661, 5.714, -8.732], [0.198, 5.675, -7.927], [-0.932, 3.698, -7.453], [-0.539, 8.031, -7.356], [-7.945, 3.951, -7.27], [-3.414, 4.002, -6.945], [2.017, 4.26, -8.18], [-3.838, 8.004, -6.964], [-0.018, 9.916, -5.759], [-3.992, 5.986, -5.578], [-3.987, 10.076, -5.666], [-0.038, 1.987, -5.81], [-0.03, 6.034, -5.688], [2.007, 6.02, -4.257], [-2.007, 2.007, -4.257], [-2.007, 6.02, -4.257], [-2.007, 10.033, -4.257], [-6.02, 6.02, -4.257], [2.007, 8.027, -2.838], [-2.007, 4.013, -2.838], [-2.007, 8.027, -2.838], [-6.02, 4.013, -2.838], [-6.02, 8.027, -2.838], [-4.013, 8.027, -1.419], [0.0, 0.0, -1.419], [0.0, 4.013, -1.419], [0.0, 8.027, -1.419], [-4.013, 4.013, -1.419], [-4.013, 10.033, 0.0], [0.0, 2.007, 0.0], [0.0, 6.02, 0.0], [0.0, 10.033, 0.0], [-4.013, 6.02, 0.0], [-2.007, 6.02, 1.419], [-2.007, 10.033, 1.419], [-6.02, 6.02, 1.419], [2.007, 6.02, 1.419], [-2.007, 2.007, 1.419], [-2.007, 8.027, 2.838], [-6.02, 4.013, 2.838], [-6.02, 8.027, 2.838], [2.007, 8.027, 2.838], [-2.007, 4.013, 2.838], [0.0, 4.013, 4.257], [0.0, 8.027, 4.257], [-4.013, 4.013, 4.257], [-4.013, 8.027, 4.257], [0.0, 0.0, 4.257], [-0.035, 6.001, 5.697], [0.001, 10.04, 5.662], [-4.038, 6.03, 5.693], [-3.99, 10.018, 5.67], [0.009, 2.023, 5.703], [2.019, 5.916, 7.059], [-2.028, 2.111, 7.094], [-1.979, 10.001, 7.103], [-2.057, 6.027, 7.146], [-6.019, 6.059, 7.169], [1.982, 8.011, 8.272], [-5.9, 3.993, 8.502], [-2.042, 8.023, 8.597], [-2.01, 4.077, 8.666], [-6.034, 8.034, 8.718], [3.992, 8.012, 9.583], [0.098, 7.618, 9.739], [-4.007, 4.042, 10.137], [-0.05, 4.24, 10.198], [-4.013, 8.0, 10.195], [0.085, 1.877, 11.014], [0.165, 9.795, 11.046], [-4.271, 10.269, 11.167], [-0.613, 7.403, 12.281], [-4.061, 4.44, 12.714], [-1.763, 1.765, 12.708], [-3.626, 7.617, 12.742], [-0.58, 4.295, 12.805], [-2.442, 9.952, 12.799], [1.906, 6.394, 12.844], [-6.322, 5.55, 12.846], [-0.143, 10.015, 13.386], [3.859, 7.924, 13.535], [1.863, 3.944, 13.606], [-2.253, 5.872, 13.646], [-2.549, 3.586, 14.93], [1.522, 8.294, 14.94], [-5.875, 3.572, 14.946], [-4.495, 9.605, 14.964], [0.16, 2.277, 14.983], [-1.776, 8.235, 14.999], [-4.548, 6.306, 15.003], [0.201, 5.612, 15.035], [-0.16, 9.956, 16.33], [3.858, 7.934, 16.331], [-2.189, 5.908, 16.36], [1.854, 3.931, 16.378], [-1.827, 1.611, 17.667], [-3.81, 7.632, 17.69], [-3.882, 4.271, 17.677], [2.178, 6.283, 17.688], [-0.45, 7.587, 17.69], [-6.508, 5.583, 17.679], [-2.499, 10.256, 17.68], [-0.521, 4.227, 17.681], [3.853, 7.939, 19.04], [-2.17, 5.921, 19.033], [-0.152, 9.946, 19.035], [1.852, 3.923, 19.047], [-5.842, 3.595, 20.388], [0.186, 5.602, 20.384], [0.166, 2.253, 20.391], [-1.829, 8.271, 20.381], [-4.49, 9.601, 20.398], [-2.495, 3.579, 20.384], [1.519, 8.262, 20.39], [-4.506, 6.255, 20.388], [-0.15, 9.938, 21.727], [1.848, 3.923, 21.737], [3.852, 7.937, 21.74], [-2.155, 5.917, 21.706], [-1.834, 1.604, 23.11], [-3.799, 7.627, 23.087], [-3.836, 4.247, 23.118], [2.144, 6.269, 23.099], [-0.464, 7.589, 23.093], [-6.458, 5.576, 23.075], [-2.503, 10.239, 23.081], [-0.515, 4.226, 23.094]]}, "structure_relaxed_in_r2scan": {"lattice_angstrom": [[4.013, 8.027, 0.0], [-8.027, 4.013, 0.0], [-3.035, 1.782, 37.947]], "species": ["Ni", "Ni", "Ni", "Ni", "Zr", "Zr", "Zr", "Zr", "Zr", "Zr", "Zr", "Zr", "Ni", "Ni", "Ni", "Ni", "Ge", "Ge", "Ge", "Ge", "Ge", "Ge", "Ge", "Zr", "Ge", "Ge", "Ni", "Ge", "Ge", "Ge", "Ge", "Ge", "Ge", "Ge", "Ge", "Ge", "Ge", "Ge", "Ge", "Ge", "Ge", "Ge", "Ge", "Ge", "Ge", "Ge", "Ge", "Ge", "Ge", "Ge", "Ge", "Ge", "Ge", "Ge", "Ge", "Ge", "Ge", "Ge", "Ge", "Ge", "Ge", "Ge", "Ge", "Ge", "Ge", "Ge", "Ge", "Ge", "Ge", "Ge", "Ge", "Ge", "Ge", "Ge", "Ge", "Ge", "Ge", "Ge", "Ge", "Ge", "Ge", "Ge", "Ge", "Ge", "Ge", "Ge", "Ge", "Ge", "Ge", "Ge", "Ge", "Ge", "Ge", "Ge", "Ge", "Ge", "Zr", "Ge", "Ge", "Ge", "Ge", "Ge", "Ge", "Ge", "Ni", "Ni", "Ni", "Ni", "Zr", "Zr", "Zr", "Zr", "Zr", "Zr", "Zr", "Zr", "Ni", "Ni", "Ni", "Ni", "Zr", "Zr", "Zr", "Zr", "Zr", "Zr", "Zr", "Zr", "Ni", "Ni", "Ni", "Ni", "Zr", "Zr", "Zr", "Zr", "Zr", "Zr", "Zr", "Zr", "Ni", "Ni", "Ni", "Ni", "Zr", "Zr", "Zr", "Zr", "Zr", "Zr", "Zr", "Zr"], "cartesian_positions_angstrom": [[-1.151, 10.162, -13.574], [0.903, 4.131, -13.68], [-3.135, 6.164, -13.572], [2.893, 8.12, -13.589], [-2.772, 1.797, -12.287], [0.461, 1.766, -12.066], [-4.853, 4.504, -12.284], [-4.867, 7.792, -12.197], [-3.416, 10.487, -12.185], [-1.341, 4.438, -12.257], [-1.468, 7.811, -12.191], [1.25, 6.47, -12.201], [-1.118, 10.267, -10.759], [2.747, 8.152, -10.479], [-3.119, 6.05, -10.943], [0.922, 4.17, -10.224], [0.301, 8.453, -10.072], [-1.017, 2.603, -9.86], [-5.759, 6.195, -9.955], [-6.837, 3.8, -9.79], [-0.742, 6.033, -10.102], [-3.283, 3.658, -10.221], [2.989, 5.664, -10.114], [-2.564, 8.318, -9.318], [1.947, 7.334, -8.328], [-3.7, 5.772, -8.717], [0.195, 5.701, -7.934], [-0.912, 3.714, -7.444], [-0.588, 8.023, -7.327], [-7.941, 3.954, -7.279], [-3.39, 3.996, -6.98], [2.054, 4.33, -8.122], [-3.811, 8.022, -6.918], [-0.011, 9.924, -5.755], [-4.0, 5.976, -5.582], [-3.994, 10.094, -5.646], [-0.03, 1.983, -5.812], [-0.029, 6.054, -5.686], [2.007, 6.02, -4.257], [-2.007, 2.007, -4.257], [-2.007, 6.02, -4.257], [-2.007, 10.033, -4.257], [-6.02, 6.02, -4.257], [2.007, 8.027, -2.838], [-2.007, 4.013, -2.838], [-2.007, 8.027, -2.838], [-6.02, 4.013, -2.838], [-6.02, 8.027, -2.838], [-4.013, 8.027, -1.419], [0.0, 0.0, -1.419], [0.0, 4.013, -1.419], [0.0, 8.027, -1.419], [-4.013, 4.013, -1.419], [-4.013, 10.033, 0.0], [0.0, 2.007, 0.0], [0.0, 6.02, 0.0], [0.0, 10.033, 0.0], [-4.013, 6.02, 0.0], [-2.007, 6.02, 1.419], [-2.007, 10.033, 1.419], [-6.02, 6.02, 1.419], [2.007, 6.02, 1.419], [-2.007, 2.007, 1.419], [-2.007, 8.027, 2.838], [-6.02, 4.013, 2.838], [-6.02, 8.027, 2.838], [2.007, 8.027, 2.838], [-2.007, 4.013, 2.838], [0.0, 4.013, 4.257], [0.0, 8.027, 4.257], [-4.013, 4.013, 4.257], [-4.013, 8.027, 4.257], [0.0, 0.0, 4.257], [-0.03, 6.001, 5.696], [-0.005, 10.04, 5.662], [-4.037, 6.031, 5.697], [-3.996, 10.022, 5.67], [0.0, 2.02, 5.698], [2.019, 5.917, 7.063], [-2.034, 2.11, 7.089], [-1.986, 10.017, 7.096], [-2.05, 6.03, 7.143], [-6.038, 6.064, 7.163], [1.962, 8.011, 8.275], [-5.925, 4.003, 8.5], [-2.054, 8.042, 8.573], [-2.015, 4.076, 8.656], [-6.039, 8.03, 8.714], [3.968, 8.006, 9.604], [0.075, 7.666, 9.747], [-4.019, 4.065, 10.132], [-0.059, 4.16, 10.193], [-4.012, 8.023, 10.176], [0.044, 1.854, 11.048], [0.181, 9.833, 11.017], [-4.247, 10.249, 11.188], [-0.552, 7.453, 12.301], [-4.022, 4.443, 12.716], [-1.801, 1.702, 12.759], [-3.63, 7.581, 12.717], [-0.502, 4.404, 12.764], [-2.429, 9.971, 12.828], [1.92, 6.386, 12.853], [-6.318, 5.546, 12.854], [-0.13, 10.034, 13.336], [3.874, 7.934, 13.555], [1.882, 3.932, 13.564], [-2.231, 5.868, 13.627], [-2.529, 3.596, 14.948], [1.539, 8.287, 15.024], [-5.858, 3.577, 14.985], [-4.458, 9.593, 14.972], [0.156, 2.281, 14.997], [-1.764, 8.231, 14.97], [-4.534, 6.296, 14.986], [0.216, 5.632, 15.065], [-0.144, 9.954, 16.337], [3.861, 7.931, 16.347], [-2.174, 5.913, 16.354], [1.873, 3.922, 16.369], [-1.804, 1.63, 17.686], [-3.802, 7.633, 17.675], [-3.884, 4.273, 17.678], [2.176, 6.273, 17.673], [-0.465, 7.588, 17.695], [-6.491, 5.586, 17.689], [-2.511, 10.249, 17.679], [-0.512, 4.213, 17.688], [3.857, 7.93, 19.018], [-2.163, 5.921, 19.007], [-0.159, 9.936, 19.006], [1.854, 3.925, 19.027], [-5.843, 3.591, 20.357], [0.186, 5.594, 20.364], [0.168, 2.256, 20.364], [-1.831, 8.271, 20.366], [-4.496, 9.599, 20.363], [-2.481, 3.57, 20.354], [1.524, 8.258, 20.36], [-4.506, 6.252, 20.359], [-0.142, 9.938, 21.7], [1.854, 3.92, 21.714], [3.858, 7.93, 21.702], [-2.167, 5.914, 21.666], [-1.812, 1.597, 23.053], [-3.81, 7.634, 23.025], [-3.852, 4.246, 23.045], [2.159, 6.265, 23.058], [-0.468, 7.586, 23.038], [-6.464, 5.575, 23.034], [-2.513, 10.242, 23.036], [-0.519, 4.222, 23.041]]}}], "notes_on_the_results": {"notes": ["in all of its cells the two crystals have mixed, so the interface isn't abrupt: the barrier there is that of the mixed layer found, and not of the contact's own crystal and face, and the interface energy includes the heat of that reaction, as far as this thin cell and short search let it go", "the search could add or remove atoms at the chemical potentials given, as if from a reservoir, and the interface energy includes what that gained; had the two crystals been their only source, with pure elements left over, the same cells would give −0.21 J/m², or less if those elements reacted in turn"]}, "run_times": ["structure search with the learned potential PET-MAD, 2 runs (152 to 178 atoms): 593 to 1,013 s each on 16 vCPUs (AMD EPYC, Intel Xeon).", "r²SCAN relaxation in our DFT code, 2 runs (152 to 178 atoms): 175 to 366 s each on 16 vCPUs (AMD EPYC).", "r²SCAN single point in our DFT code (178 atoms): 519 s on 60 vCPUs (Intel Xeon).", "r²SCAN single point in our DFT code (152 atoms): 411 s on 60 vCPUs (Intel Xeon)."]}